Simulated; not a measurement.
{"formula": "La2Si2O7", "space_group": "P1", "property": "point defect", "of": {"defect": "Mg on La's site", "site": ["La", "1a", 0.0624, 0.5271, 0.481]}, "method": {"name": "r²SCAN supercell at one k-point, searched from several starting structures in PBEsol, corrected for its size, and set against HSE06's band edges", "program": "VASP 6.6.1, with our DFT code for the band edges and the permittivity, and pydefect 0.10.1 for the correction", "known_error": "Twenty-four acceptors' levels were 0.26 eV from measured ones on average, and mostly too deep, and localised holes were up to 0.8 eV too deep; formation energies were 0.5 eV off for Schottky and Frenkel pairs, nearly all in halides, and a like calculation of neutral oxygen vacancies was 0.8 eV off."}, "notes": ["The remaining notes are on the crystal's structure and ground state.", "The gap in r²SCAN is typically 20 to 30% too narrow, by our tests."], "caution": "Some of these results are doubtful; see the notes after them.", "values": {"host_band_gap_eV": 6.16, "stable_charges": [0, -1], "further_charges_may_be_stable": true, "transition_levels": [{"charges": "0/-1", "above_valence_band_eV": 1.17, "below_conduction_band_eV": 4.99, "kind": "hole localised at the defect"}], "formation_energy_with_fermi_level_at_valence_band_top_eV": {"+1": 2.45, "0": 2.38, "-1": 3.56}, "formation_energy_with_fermi_level_in_mid_gap_eV": 0.48, "growth_for_these_energies": {"favours_the_defect": "most", "chemical_potentials_from_elements_at_0_K_eV": {"Mg": -5.18, "La": -8.38}, "in_equilibrium_with": ["O₂ gas at 1000 K and 1 bar", "solid MgSiO₃ from the Materials Project"]}, "unpaired_electrons": {"0": 1, "-1": 0}, "capture_of_a_carrier": {"charge_before": 0, "captures": "electron", "zero_phonon_line_eV": 4.99, "relaxation_energy_eV": 1.42, "mean_phonon_energy_meV": 73, "huang_rhys_factor": 19.5, "classical_barrier_to_nonradiative_capture_eV": 2.25, "emission_peak_if_radiative_eV": 3.57, "emission_width_at_300_K_eV": 0.8}}, "structure": {"cell": {"a": 6.768, "b": 6.952, "c": 6.988, "alpha": 63.68, "beta": 88.03, "gamma": 88.82}, "sites": [["La", "1a", 0, 0, 0], ["La", "1a", 0.0624, 0.5271, 0.481], ["La", "1a", 0.3081, 0.003, 0.4921], ["La", "1a", 0.5745, 0.4412, 0.8538], ["Si", "1a", 0.1111, 0.4818, 0.9661], ["Si", "1a", 0.4614, 0.8725, 0.0539], ["Si", "1a", 0.5766, 0.4371, 0.3561], ["Si", "1a", 0.8082, 0.0183, 0.497], ["O", "1a", 0.0267, 0.6077, 0.0987], ["O", "1a", 0.2397, 0.6227, 0.7421], ["O", "1a", 0.2565, 0.2794, 0.0967], ["O", "1a", 0.3138, 0.9631, 0.857], ["O", "1a", 0.3205, 0.8202, 0.2652], ["O", "1a", 0.3667, 0.3552, 0.4779], ["O", "1a", 0.5556, 0.6257, 0.107], ["O", "1a", 0.6385, 0.0407, 0.01], ["O", "1a", 0.6437, 0.8488, 0.6441], ["O", "1a", 0.6755, 0.2317, 0.3233], ["O", "1a", 0.7085, 0.5079, 0.4982], ["O", "1a", 0.9316, 0.3906, 0.874], ["O", "1a", 0.9541, 0.9165, 0.3747], ["O", "1a", 0.9636, 0.1155, 0.6073]], "relaxed_in": "r²SCAN", "starting_structure": "a guess, made by putting other elements into another crystal's structure, and relaxing or resizing it with learned potentials"}, "ground_state": {"method": "r²SCAN", "program": "our DFT code", "energy_above_hull_meV_per_atom": 18, "magnetic_order": "none"}, "notes_on_the_results": {"notes": ["Charges from +1 to −1 were calculated, in a supercell of 66 atoms whose images lie 9.6 Å apart. There, at one mean-value k-point, away from Γ, VASP relaxed eleven defect structures with PBEsol, and then, with r²SCAN, the best at each charge that the defect held. A relaxation stops, often at its first step in the second functional, once it is predicted to gain under 4 meV more in the first or 8 meV in the second, and that gain is counted. One that runs out of steps may have up to 50 meV left. The size correction (after Kumagai and Oba) uses a static permittivity of 11.5 to 14.9 by axis. Of three sites it is on the one that is lowest at a charge of −1, by 0.33 and 0.50 eV in PBEsol. Its other charges were started only there, and on another site its levels may differ. Of the four sites that La has, only three were calculated.", "Aligned by the mean electrostatic potential, HSE06's valence-band top lies 0.78 eV below r²SCAN's, and its conduction-band bottom 0.36 eV above r²SCAN's, whose gap is 5.02 eV with the supercell's settings. Unless it is said below, a deep level stays put while those edges move, so its depth changes by that edge's shift.", "At the level (0/−1) the hole is localised on a single O (one with 1 La, 1 Mg and 1 Si neighbours). Its energy is taken from the orbital that it empties, in the distorted cell with that orbital filled, since r²SCAN would spread it out, and moves with the valence-band top from r²SCAN to HSE06. It isn't known whether the defect can turn positive, since no starting structure put a second hole into the first one's distortion.", "At a charge of −1, it has 6 O at 2.04 to 2.52 Å, where La had 8 O at 2.36 to 2.69 Å (of which 2 O are now 3.30 to 3.38 Å away), and lies 0.4 Å off the site. At a charge of 0 the defect has the localised hole. 78% of its orbital is on one O, with 9% on another O nearby. The first O's bond to Si, of 1.60 Å, lengthens by 0.09 Å, its bond to Mg, of 2.11 Å, lengthens by 0.12 Å, and its bond to La, of 2.63 Å, lengthens by 0.30 Å.", "At a charge of +1 it or the atoms near it can rearrange, but the best such structure that was found misses being stable by 0.07 eV where it comes nearest: it has 4 O at 1.93 to 2.13 Å, where La had 8 O at 2.36 to 2.69 Å (of which 4 O are now 2.69 to 3.34 Å away), and lies 0.8 Å off the site, and one O atom has moved 1.0 Å off its site, and two O have formed a bond of 1.51 Å.", "At a charge of 0 the defect can capture an electron from the conduction-band bottom, which frees 4.99 eV. The atoms then move, by 3.4 amu^½ Å in mass-weighted distance, and give 1.42 eV to phonons, so the emission peaks at 3.57 eV. Of that relaxation, 0.45 eV is the correction for the cell's size, mostly for the ions' polarisation beyond it. The motion and its forces are only those within the cell. By the forces that set off that motion, the phonons' mean energy is 73 meV, and so the Huang–Rhys factor is 20. That makes the band 0.76 eV wide at half its height in the cold, and 0.80 eV at 300 K. The two states' parabolas cross 2.3 eV up, which is the classical barrier to capture without light. Any error in HSE06's gap passes into these energies. Stiff modes rule the phonons' mean energy, so the Huang–Rhys factor is a lower bound. In our tests in GaN, this method's emission peaks were 0.15 to 0.9 eV too low.", "Much of the conduction-band bottom lies on La, whose 4f levels r²SCAN misplaces, so the defect's levels are less sure than usual.", "By this method a hole also traps itself in the perfect crystal, by 1.00 eV, so no more than the rest of its depth binds it to the defect.", "O₂ is taken as no richer than at 1000 K and 1 bar, and all else is at 0 K. With the Fermi level less than 2.60 eV below the conduction-band bottom its energy is below zero, so it would form until it had pushed the Fermi level back.", "Only the nearest neighbours are listed, so longer bonds may be left out. HSE06 often makes so wide a gap too narrow, by a few tenths of an eV or, in the widest, by over 2 eV, so levels may lie further from one edge or both than is given, and one just inside the true gap may be missed. The edges' error also passes into the formation energies of charged states, and of those with a shallow or localised carrier.", "The remaining notes are on the crystal's structure and ground state.", "The crystal lies 18 meV per atom above another structure of this formula, in space group P4_1."]}, "run_times": {"this_property": ["Our DFT code, r²SCAN single point (22 atoms, 36 k-points): 34 s on 4 vCPUs (Intel Xeon).", "Our DFT code, HSE06 single point with band energies (22 atoms, 3×3×3 k-mesh, bands at 2 k-points): 97 s on 16 vCPUs (AMD EPYC).", "Our DFT code, r²SCAN single point with band energies (22 atoms, 72 k-points, bands at 4 k-points): 18 s on 16 vCPUs (Intel Xeon).", "Our DFT code, r²SCAN DFPT Γ-point phonons, permittivity and Born charges with their ground state (22 atoms, 36 k-points, further k-points of its own for the field's response): 75 s on 16 vCPUs (AMD EPYC).", "pydefect, finite-size charge corrections, 18 runs: 2 to 3 s each on 4 vCPUs, summing to 42 s.", "Its runs, timed or not, include those on the perfect crystal, and any on an element, but not those behind its hull of competing phases."]}}